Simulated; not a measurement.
{"formula": "Na2YbNb2O7", "space_group": "Imm2", "property": "orbital make-up of the electronic states", "method": {"name": "r²SCAN, with Löwdin's projections of the states", "program": "our DFT code", "known_error": "In our tests on 61 crystals, our DFT code and VASP agreed within 0.05 eV on a centre and 1 point on a share nine times in ten, but another choice of orbitals often changes a share by 10 to 60% of itself, and typically moves a centre by 0.1 eV, or by 0.3 for an early metal's d and 0.7 for a metal's p."}, "notes": ["Our DFT code projects the states on free atoms' orbitals, made orthogonal by Löwdin's method, and our own script averages over energy, so counts and shares are approximate.", "The values leave out spin–orbit coupling.", "The remaining notes are on the crystal's structure and ground state.", "r²SCAN binds trivalent Yb too weakly, by about 0.6 eV for each Yb atom beyond its usual error, and divalent YbCl₂ by 0.4, in our tests against measurement. It also puts Yb's filled 4f levels too high, which narrows the gap of a compound of divalent Yb or closes it.", "Without a U, r²SCAN can turn an insulating oxide or halide with moments into a metal.", "r²SCAN can give a metal moments that are too large, or that the real one lacks, and can choose the wrong order."], "caution": "The crystal's structure or ground state is in some doubt; see the notes after the results.", "structure": {"cell": {"a": 3.969, "b": 19.319, "c": 4.096}, "sites": [["Na", "4d", 0, 0.2566, 0], ["Yb", "2a", 0, 0, 0.3966], ["Nb", "4d", 0, 0.3961, 0.4605], ["O", "2b", 0, 0.5, 0.5535], ["O", "4d", 0, 0.0896, -0.0174], ["O", "4d", 0, 0.2999, 0.5023], ["O", "4d", 0, 0.406, -0.0029]], "relaxed_in": "r²SCAN", "starting_structure": "a calculated one from the Alexandria database"}, "values": {"filled_shells": null, "shares_at_the_fermi_level_percent": null}, "ground_state": {"method": "r²SCAN", "program": "our DFT code", "energy_above_hull_meV_per_atom": 77, "magnetic_order": "ferromagnetic", "kind_of_order_is_decided_in_this_method": false}, "notes_on_the_results": {"notes": ["A run for this analysis departs from the ground state's: a moment differs by 0.55 μB. So one of the two isn't converged, or they are in different states. For that reason its figures, which follow, don't count as the crystal's values. Filled states per atom, of the shells that this analysis covers, with their centre, and in brackets their mean energies around the 10% and the 90% mark: Yb 5d, 0.8 electrons at −5.78 eV (−7.63 to −3.93); Yb 4f, 13.5 electrons at −0.59 eV (−0.80 to −0.29); Nb 4d, 2.6 electrons at −6.64 eV (−7.87 to −3.96); O 2p, 4.9 electrons at −5.30 eV (−7.43 to −3.79). Energies are from the Fermi level, and states are counted down to −12 eV. A shell may have gaps between its marks, and a little weight in a distant band can pull either one far out. The d shell of Yb is wide enough to take in part of its neighbours' states, so its count can be too high.", "A run for this analysis departs from the ground state's: a moment differs by 0.55 μB. So one of the two isn't converged, or they are in different states. For that reason its figures, which follow, don't count as the crystal's values. States at the Fermi level, per eV and per atom of each element: Yb 5d 0.027, Yb 4f 4.588, Nb 4d 0.290 and O 2p 0.020. So the states there are 1% Yb 5d, 86% Yb 4f, 11% Nb 4d and 3% O 2p. All the states, of both spins, per eV and atom: 0.446 at the Fermi level. Below it they average 0.242 over 0.3 eV and 0.771 over 1.5 eV, and above it 0.178 and 0.267. Within 1.5 eV of the Fermi level, and averaged over about 0.1 eV, that density is highest (3.78) at −0.65 eV, and stays above half of that from −0.72 to −0.58 eV. Unaveraged, it is under 0.002, as in a gap or a very light band, from about −3.27 to −1.02 eV.", "The remaining notes are on the crystal's structure and ground state.", "The crystal's relaxation moved far from the starting structure.", "The magnetic order is undecided, since the lowest states are too close to rank with confidence.", "Spin–orbit coupling takes the ground state's density of states at the Fermi level from 0.45 to 0.77 per eV per atom. So large a change may come from a sharp peak, and is then unreliable.", "Spin–orbit coupling takes the ground state's largest spin moment from 0.28 to 0.18 μB."]}, "run_times": {"this_property": ["Our DFT code, r²SCAN single point with density of states (12 atoms, 9×9×9 k-mesh, 17×17×17 k-mesh for the density of states, spin-polarised): 5.4 min on 16 vCPUs (Intel Xeon).", "Our DFT code, r²SCAN single point with density of states (12 atoms, 14×14×14 k-mesh, 17×17×17 k-mesh for the density of states, spin-polarised): 12 min on 32 vCPUs (Intel Xeon).", "Together these used 7.8 vCPU-hours."]}}